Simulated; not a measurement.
{"formula": "FeNi14Sb", "space_group": "P4/mmm", "property": "Bader charges", "method": {"name": "r²SCAN, with Bader's analysis of the density", "program": "our DFT code", "known_error": "In our tests on over 100 crystals, our DFT code's and VASP's mean charges of an element differed by 0.01 e in the median, and by about 0.3 e at most, in perchlorates, where our DFT code's match a calculation with all the electrons."}, "notes": ["Sites are numbered by element in the order of the structure's list, and are given only where an element's atoms differ by 0.05 e or more.", "A Bader charge is not an oxidation state: in a salt it's usually smaller, and in an alloy it also counts how the atoms share the space.", "Our own script averages the atoms' charges, and gives any maximum of the density on a bond between two like atoms of a non-metal or metalloid to those atoms.", "Electrons between the atoms, as in an electride, count as an atom's unless the density has a maximum there.", "The values leave out spin–orbit coupling.", "The remaining notes are on the crystal's structure and ground state.", "r²SCAN puts the magnetic metals Cr, Fe and Co too low in energy beside many of their compounds, so one that has been made can seem unstable, most of all where that element is among its competing phases.", "r²SCAN can give a metal moments that are too large, or that the real one lacks, and can choose the wrong order."], "structure": {"cell": {"a": 5.032, "c": 7.039}, "sites": [["Fe", "1a", 0, 0, 0], ["Ni", "1b", 0, 0, 0.5], ["Ni", "1d", 0.5, 0.5, 0.5], ["Ni", "2e", 0, 0.5, 0.5], ["Ni", "2f", 0, 0.5, 0], ["Ni", "8r", 0.2447, 0.2447, 0.2589], ["Sb", "1c", 0.5, 0.5, 0]], "relaxed_in": "r²SCAN", "starting_structure": "a calculated one from the Alexandria database"}, "values": {"mean_charges_e": {"Fe": 0.54, "Ni": -0.06, "Sb": 0.36}, "charges_of_unlike_sites_e": {"Ni1": 0.01, "Ni2": 0.01, "Ni3": -0.01, "Ni4": -0.15, "Ni5": -0.07}, "mean_basin_volumes_Å3": {"Fe": 10.4, "Ni": 10.9, "Sb": 15.3}}, "ground_state": {"method": "r²SCAN", "program": "our DFT code", "energy_above_hull_meV_per_atom": 51, "magnetic_order": "ferromagnetic"}, "run_times": {"this_property": ["Our DFT code, r²SCAN single point with Bader charges (16 atoms, 1,210 k-points, spin-polarised): 90 s on 16 vCPUs (AMD EPYC)."]}}